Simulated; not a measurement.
{"formula": "Cs2AgFeBr6", "space_group": "Fm-3m", "property": "band gap", "method": {"name": "HSE06, without phonons or spin–orbit coupling", "program": "dft", "known_error": "In our tests on 44 magnetic insulators of 3d metals, HSE06 missed the measured gap, mostly an edge of absorption, by 0.7 eV on average, and was usually too wide."}, "notes": ["Whether the gap is direct is judged in the zone of the magnetic cell, which is twice as large as the crystal's primitive cell and folds its bands.", "The remaining notes are on the crystal's structure and ground state.", "r²SCAN+U+rVV10 can choose the wrong magnetic order, or give one to a crystal that really has none."], "caution": "The crystal's structure or ground state is in some doubt; see the notes after the results.", "structure": {"cell": {"a": 10.721}, "sites": [["Cs", "8c", 0.25, 0.25, 0.25], ["Ag", "4a", 0, 0, 0], ["Fe", "4b", 0.5, 0.5, 0.5], ["Br", "24e", 0.2604, 0, 0]], "relaxed_in": "r²SCAN+U+rVV10 (U = 2.5 eV on Fe)", "starting_structure": "a calculated one from the Alexandria database"}, "values": {"band_gap_eV": 1.57, "gap_type": "indirect", "least_direct_gap_eV": 1.65, "sizes_of_the_largest_moments_within_atomic_spheres_μB": {"Fe": 4.03}}, "ground_state": {"method": "r²SCAN+U+rVV10", "program": "dft", "energy_above_hull_meV_per_atom": 7, "band_gap_eV": 0.76, "magnetic_order": "antiferromagnetic"}, "notes_on_the_results": {"notes": ["The remaining notes are on the crystal's structure and ground state.", "In its magnetic order, a distortion strains the crystal by up to 0.7% and shifts atoms by up to 0.02 Å, which is averaged out in the structure that is given."]}, "run_times": {"this_property": ["HSE06 single point with band energies (20 atoms, 18 k-points, bands at 4 k-points, spin-polarised): 57 s on 16 vCPUs (Intel Xeon)."]}}